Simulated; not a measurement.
{"formula": "Ge4Se3S", "space_group": "P-1", "property": "a dopant's or impurity's charge states, levels and formation energy", "of": {"defect": "Ni on Ge's site", "site": ["Ge", "2i", 0.2418, 0.616, 0.6208]}, "series": ["Guests on Ge's site in Ge4Se3S (P-1)", "Ni on Ge's site in different crystals"], "results": {"r²SCAN+rVV10": {"method": {"name": "r²SCAN+rVV10 supercell at one k-point, searched from several starting structures in PBEsol, corrected for its size, and set against HSE06's band edges, with the energies of the states that are stable or nearly so from a larger supercell of 144 atoms at four k-points", "program": "VASP 6.6.1 for the supercells and the alignment of the band edges, and our DFT code for the host's permittivities, gap in HSE06 and competing phases, with our own scripts for the search, the relaxations and the size correction", "known_error": "As it's run here, against 45 measured levels of 3d metals on a site (19 in Si or Ge), this method was 0.21 eV off on average, or 17% of the gap (101% at worst), and mostly too high, where guessing mid-gap is 24% off. Any that it didn't find in the gap (8) count as at its edge. That missed our pass mark, since it often mistook the change from one guest to another. As it's run here, 30 levels of 3d metals were 0.19 eV from measured ones on average, or 22% of their mean depth, and mostly too high. Any that it didn't find in the gap (1) count as at its edge. The tests of the method as it's run here weren't blind: the calculation, and our rules for which values count, were refined after results on those cases had been seen, though nothing was fitted to them. With earlier builds and no larger supercell, a blind test passed our mark on 28 levels of Ti to Cu, nearly all in tetrahedral semiconductors, whose depths were 0.18 eV from measured ones on average (21% of the mean depth), though both in gaps of over 3.5 eV were 0.8 eV too high. Formation energies were checked only for 8 interstitial 3d metals in Si, and were 0.43 eV (16%) from measured ones on average, and mostly too low.", "formation_energies": "They are VASP's, all raised by 0.01 eV, which is our DFT code's difference from it on single points at a charge of −1, each with its own elements. That is because VASP's PAW files here are lighter."}, "values": {"host_band_gap_in_HSE06_eV": 1.46, "stable_charges": [0, -1, -2], "transition_levels": [{"charges": "0/-1", "above_valence_band_eV": 0.62, "below_conduction_band_eV": 0.83}, {"charges": "-1/-2", "above_valence_band_eV": 1.17, "below_conduction_band_eV": 0.29}], "formation_energy_with_fermi_level_at_valence_band_top_eV": {"0": 1.35, "-1": 1.98, "-2": 3.14}, "formation_energy_with_fermi_level_in_mid_gap_eV": 1.25, "growth_for_these_energies": {"favours_the_defect": "most", "chemical_potentials_from_elements_at_0_K_eV": {"Ni": -0.74, "Ge": 0.0}, "in_equilibrium_with": ["the phases into which the crystal would decompose, in its place", "elemental Ge", "solid GeS₂ from the Materials Project", "solid NiGeS from our own calculations"]}, "unpaired_electrons": {"0": 2, "-1": 1, "-2": 0}, "capture_of_a_carrier": {"check_of_the_relaxation_energy": {"method": "r²SCAN+rVV10 in VASP, on its own structures, corrected for each cell's size", "in_the_first_supercell_at_one_k_point_eV": 0.23, "in_144_atoms_with_four_k_points_eV": 0.2}, "charge_before": 0, "captures": "electron", "zero_phonon_line_eV": 0.83, "relaxation_energy_eV": 0.23, "mean_phonon_energy_meV": 21, "huang_rhys_factor": null, "classical_barrier_to_nonradiative_capture_eV": 0.39, "emission_peak_if_radiative_eV": 0.6, "emission_width_at_300_K_eV": 0.26}}, "bader_charges": {"method": "Bader's partition of r²SCAN+rVV10's density in our DFT code, on VASP's structures and spins, in units of e. They are usually much smaller than formal charges.", "by_the_cell's_charge": {"0": {"guest": 0.68, "atom_that_it_replaces": 0.74, "nearest_neighbours": [{"element": "Se", "count": 2, "mean_charge": -0.67, "in_the_perfect_crystal": -0.68}, {"element": "S", "count": 1, "mean_charge": -0.84, "in_the_perfect_crystal": -0.86}]}, "−1": {"guest": 0.42, "atom_that_it_replaces": 0.74, "nearest_neighbours": [{"element": "Se", "count": 2, "mean_charge": -0.7, "in_the_perfect_crystal": -0.68}, {"element": "S", "count": 1, "mean_charge": -0.89, "in_the_perfect_crystal": -0.86}]}, "−2": {"guest": 0.17, "atom_that_it_replaces": 0.74, "nearest_neighbours": [{"element": "Ge", "count": 2, "mean_charge": 0.62, "in_the_perfect_crystal": 0.71}, {"element": "Se", "count": 2, "mean_charge": -0.7, "in_the_perfect_crystal": -0.68}, {"element": "S", "count": 1, "mean_charge": -0.89, "in_the_perfect_crystal": -0.86}]}}}, "second_code": {"method": "Our DFT code repeated the stable states in r²SCAN+rVV10 as single points on VASP's structures and spins, with its own PAW files and its own energies of the elements. It then searched each for a lower electronic state, with the spin free and the atoms held. The structures, the band edges, any change in a larger supercell and any hydrogen-like estimate are taken from the first calculation, so those aren't checked.", "levels_above_valence_band": {"(0/−1)": {"VASP_eV": 0.62, "dft_eV": 0.66, "difference_as_percent_of_the_gap": 2.1}, "(−1/−2)": {"VASP_eV": 1.17, "dft_eV": 1.22, "difference_as_percent_of_the_gap": 3.7}}, "formation_energy_from_the_elements_in_mid_gap": {"VASP_eV": 0.5, "dft_eV": 0.51, "difference_as_percent": 2.2}, "search_by_charge": {"0": "It found no state more than 0.05 eV lower.", "−1": "It found no state more than 0.05 eV lower.", "−2": "It found no state more than 0.05 eV lower."}}, "g0w0": {"method": "Our DFT code ran G₀W₀ from r²SCAN, without spin–orbit coupling, on the host's own cell, with a k-mesh of 3×3×2, and on the defect's closed shells, with the supercell's 64 sites and one k-point. A closed shell's quasiparticle gives the level with the atoms held, and our own code corrects that for the cell's size, taking its charge as a point. VASP's energy of the relaxation that follows is added where an electron leaves, and subtracted where one arrives. A level that takes several electrons at once is the mean of its steps. These levels weren't converged in the cell's size or checked against measurements, and a d or f level can depend strongly on the functional from which G₀W₀ starts.", "host's_gap_eV": 1.6, "levels": {"(−1/−2)": {"r²SCAN+rVV10's_level_as_percent_of_HSE06's_gap": 80, "G₀W₀'s_level_above_its_valence_band_eV": 1.37, "as_percent_of_its_gap": 85, "steps": [{"from_charge": -2, "to_charge": -1, "G₀W₀'s_level_with_the_atoms_held_eV": 0.9, "r²SCAN+rVV10's_relaxation_energy_eV": 0.48}]}}}}, "HSE06": {"method": {"name": "HSE06 supercell at one k-point, with the atoms relaxed from where r²SCAN+rVV10 left them after a search in PBEsol, and also from where the other hybrid did, and corrected for its size, with r²SCAN+rVV10's changes of energy in a larger supercell of 144 atoms at four k-points", "program": "Our DFT code, after the semilocal runs in VASP 6.6.1, with our own scripts for the search, the relaxations and the size correction", "known_error": "As it's run here, against 45 measured levels of 3d metals on a site (19 in Si or Ge), this method was 0.18 eV off on average, or 16% of the gap (101% at worst), where guessing mid-gap is 24% off. Any that it didn't find in the gap (7) count as at its edge. That missed our pass mark, since it often mistook the change from one guest to another. As it's run here, 30 levels of 3d metals were 0.18 eV from measured ones on average, or 21% of their mean depth. Any that it didn't find in the gap (5) count as at its edge. The tests of the method as it's run here weren't blind: the calculation, and our rules for which values count, were refined after results on those cases had been seen, though nothing was fitted to them."}, "values": {"host_band_gap_eV": 1.46, "stable_charges": [0, -1], "transition_levels": [{"charges": "0/-1", "above_valence_band_eV": 0.63, "below_conduction_band_eV": 0.83}], "capture_of_a_carrier": {"check_of_the_relaxation_energy": {"method": "r²SCAN+rVV10 in VASP, on its own structures, corrected for each cell's size", "in_the_first_supercell_at_one_k_point_eV": 0.23, "in_144_atoms_with_four_k_points_eV": 0.2}, "charge_before": 0, "captures": "electron", "zero_phonon_line_eV": 0.83, "relaxation_energy_eV": 0.22, "mean_phonon_energy_meV": 21, "huang_rhys_factor": 10.7, "classical_barrier_to_nonradiative_capture_eV": 0.42, "emission_peak_if_radiative_eV": 0.61, "emission_width_at_300_K_eV": 0.26}}}, "DD-RSH-CAM": {"method": {"name": "DD-RSH-CAM supercell at one k-point, with the atoms relaxed from where r²SCAN+rVV10 left them after a search in PBEsol, and corrected for its size, with r²SCAN+rVV10's changes of energy in a larger supercell of 144 atoms at four k-points", "program": "Our DFT code, after the semilocal runs in VASP 6.6.1, with our own scripts for the search, the relaxations and the size correction", "known_error": "As it's run here, against 42 measured levels of 3d metals on a site (19 in Si or Ge), this method was 0.23 eV off on average, or 19% of the gap (89% at worst), where guessing mid-gap is 24% off. Any that it didn't find in the gap (7) count as at its edge. That missed our pass mark, since it often mistook the change from one guest to another. It gave no value for 3 more. As it's run here, 27 levels of 3d metals were 0.44 eV from measured ones on average, or 51% of their mean depth. We count that as a miss. Any that it didn't find in the gap (7) count as at its edge. It gave no value for 3 more, which may be the harder ones. The tests of the method as it's run here weren't blind: the calculation, and our rules for which values count, were refined after results on those cases had been seen, though nothing was fitted to them."}, "values": {"stable_charges": null, "transition_levels": null}}}, "agreement": "The functionals r²SCAN+rVV10 and HSE06 agree that this defect can turn negative (an acceptor level), but not on its charges: in r²SCAN+rVV10 it is stable at a charge of 0, −1 and −2; in HSE06 at 0 and −1. A level counts here however deep it is, and needn't dope the crystal. The defect has no settled list of charges in DD-RSH-CAM. The one level that can be compared is (0/−1): r²SCAN+rVV10 and HSE06 put it 42% and 43% of the way up their gaps, and differ by 1% of the gap. Levels that aren't settled in DD-RSH-CAM are left out of this comparison, and may differ more. These results aren't independent: the hybrids start from r²SCAN+rVV10's structures and spins, or from each other's, and try no other charge, and r²SCAN+rVV10 takes HSE06's band edges.", "formation_energy_from_the_elements_in_mid_gap": {"about": "The guest comes from its element at 0 K, and any atom that it replaces returns to its own, so no compound limits their chemical potentials. The Fermi level is in the middle of HSE06's gap, and each method has its own lowest charge there. The elements have r²SCAN's structures and magnetic orders in each method, but for weak moments and moves worth under 0.05 eV, and any change that r²SCAN found in a larger supercell is added in each. Unless it's noted otherwise, the r²SCAN and rev-vdW-DF2 values are VASP's, shifted by our DFT code's difference from it on single points in r²SCAN. The HSE06 value comes from the same code and supercells as its levels, with no dispersion forces. The rev-vdW-DF2 value comes from single points in VASP on r²SCAN's structures and spins, at each charge within 0.5 eV of the lowest in r²SCAN. HSE06's and rev-vdW-DF2's formation energies haven't been checked against measurements. HSE06's value rests on elemental Ni, and a hybrid is poorly suited to a magnetic metal.", "r²SCAN+rVV10": {"program": "VASP, shifted towards our DFT code", "charge": -1, "energy_eV": 0.51}, "HSE06": {"program": "our DFT code", "charge": -1, "energy_eV": -0.23, "by_charge_with_fermi_level_at_valence_band_top_eV": {"0": -0.13, "−1": 0.5}}, "rev-vdW-DF2": {"program": "VASP, shifted towards our DFT code", "charge": -1, "energy_eV": 0.94}, "agreement": {"on_the_sign": "they disagree", "spread_eV": 1.17, "spread_as_percent_of_the_mean_size": 209}}, "explaining_quantities": {"about": "These are for the first supercell, and the charges that came out stable, except those whose energy is only an estimate. Each functional relaxes from the last one's structure, and stops once it's predicted to gain under 8 meV more (16 in r²SCAN, after its first step), so distances may be a few hundredths of an Å off its own minimum, or still the last one's. One k-point can split bonds that should be equal, by as much as 6% for a soft centre in a narrow gap, and so a splitting of that size doesn't show a real distortion. A guest's move off its site may be false too. Orbitals are Kohn–Sham ones at the supercell's one k-point, which misses the band edges, and count from that functional's own valence-band top with no correction for the cell's charge, so they aren't transition levels. The nearest atoms needn't all be bonded.", "host_band_edges_on_r²SCAN+rVV10's_structure_with_the_mean_potentials_aligned": {"r²SCAN+rVV10": {"valence_band_top_eV": 0.0, "conduction_band_bottom_eV": 1.1}, "HSE06": {"valence_band_top_eV": -0.16, "conduction_band_bottom_eV": 1.3}}, "host_static_permittivity_in_r²SCAN_principal_values": [17.0, 17.6, 21.9], "r²SCAN+rVV10": {"moments_and_shares": "within VASP's atomic spheres", "nearest_atoms_of_the_replaced_atom_Å": {"S": [2.44], "Se": [2.57, 2.59]}, "by_charge": {"0": {"nearest_atoms_Å": {"S": [2.23], "Se": [2.37, 2.39]}, "guest_off_its_site_Å": 0.43, "largest_move_of_a_host_atom_Å": 0.16, "the_cell's_moment_μB": 2, "moment_on_the_guest_μB": 1.3, "highest_filled_orbital": {"eV": -0.11, "percent_on_the_guest": 3}, "lowest_empty_orbital": {"eV": 0.38, "percent_on_the_guest": 78}}, "-1": {"nearest_atoms_Å": {"S": [2.18], "Se": [2.31, 2.36]}, "guest_off_its_site_Å": 1.04, "largest_move_of_a_host_atom_Å": 0.28, "the_cell's_moment_μB": 1, "moment_on_the_guest_μB": 0.8, "highest_filled_orbital": {"eV": -0.02, "percent_on_the_guest": 53}, "lowest_empty_orbital": {"eV": 1.11, "percent_on_the_guest": 71}}, "-2": {"nearest_atoms_Å": {"S": [2.2], "Se": [2.25, 2.37], "Ge": [2.41, 2.67]}, "guest_off_its_site_Å": 1.45, "largest_move_of_a_host_atom_Å": 0.28, "the_cell's_moment_μB": 0, "highest_filled_orbital": {"eV": 0.34, "percent_on_the_guest": 60}, "lowest_empty_orbital": {"eV": 1.26, "percent_on_the_guest": 4}}}}, "HSE06": {"moments_and_shares": "Hirshfeld's and Voronoi's, in our DFT code", "nearest_atoms_of_the_replaced_atom_Å": {"S": [2.43], "Se": [2.57, 2.57]}, "by_charge": {"0": {"nearest_atoms_Å": {"S": [2.26], "Se": [2.39, 2.4]}, "guest_off_its_site_Å": 0.43, "largest_move_of_a_host_atom_Å": 0.12, "the_cell's_moment_μB": 2, "moment_on_the_guest_μB": 1.53, "highest_filled_orbital": {"eV": -0.14, "percent_on_the_guest": 1}, "lowest_empty_orbital": {"eV": 1.28, "percent_on_the_guest": 60}}, "-1": {"nearest_atoms_Å": {"S": [2.23], "Se": [2.35, 2.4]}, "guest_off_its_site_Å": 0.94, "largest_move_of_a_host_atom_Å": 0.27, "the_cell's_moment_μB": 1, "moment_on_the_guest_μB": 0.92, "highest_filled_orbital": {"eV": -0.09, "percent_on_the_guest": 3}, "lowest_empty_orbital": {"eV": 1.67, "percent_on_the_guest": 1}}}}}, "structure": {"host": {"relaxed_in": "r²SCAN+rVV10", "relaxed_by": "our DFT code", "cell": {"a": 5.879, "b": 5.879, "c": 11.485, "alpha": 101.76, "beta": 102.22, "gamma": 100.71}, "sites": [["Ge", "2i", 0.1277, 0.246, 0.1248], ["Ge", "2i", 0.2418, 0.616, 0.6208], ["Ge", "2i", 0.2437, 0.8702, 0.3798], ["Ge", "2i", 0.3627, 0.2547, 0.8678], ["Se", "2i", 0.2075, 0.697, 0.1512], ["Se", "2i", 0.2975, 0.8064, 0.8498], ["Se", "2i", 0.3033, 0.2989, 0.3545], ["S", "2i", 0.1889, 0.2112, 0.6502]], "starting_structure": "an ordered model of a disordered alloy, made by putting other elements into a structure from the Materials Project or the Crystallography Open Database and relaxing it with the learned potential PET-OMat"}, "defect_in_r²SCAN+rVV10": {"supercell_vectors_Å": [[-11.759, 0.017, -0.021], [3.539, -2.952, -10.849], [-3.71, -11.548, 0.007]], "the_16_nearest_atoms_from_the_guest_by_charge_Å": {"0": [["S", -0.19, -2.22, 0.14], ["Se", 2.27, 0.67, 0.08], ["Se", -0.7, 0.72, 2.17], ["Se", 1.05, -0.79, -2.97], ["Ge", 0.22, -2.53, 2.52], ["Ge", -2.29, -0.38, -2.78], ["Ge", -2.58, -2.55, -0.2], ["Ge", 0.04, 2.42, -2.75], ["Se", -3.6, 0.69, 0.1], ["Ge", 2.69, 0.35, 2.6], ["S", -1.32, 3.62, 0.14], ["Ge", 2.18, 3.21, -0.19], ["Ge", -3.16, 0.35, 2.59], ["Ge", 3.27, -2.53, -0.15], ["Ge", -0.87, 3.23, 2.5], ["Se", 2.76, -2.19, 2.34]], "-1": [["S", -0.31, -2.07, -0.62], ["Se", -0.84, 1.12, 1.83], ["Se", 2.09, 0.98, -0.5], ["Ge", 0.14, -2.12, 1.75], ["Ge", 2.61, 0.65, 1.95], ["Ge", -2.68, -2.28, -0.85], ["Se", 2.7, -1.9, 1.71], ["Se", 0.97, -0.49, -3.66], ["Se", -3.67, 0.99, -0.51], ["Ge", -3.3, 0.66, 2.01], ["Ge", 3.19, -2.23, -0.77], ["Se", -3.17, -1.87, 1.66], ["Ge", 2.05, 3.48, -0.76], ["Ge", -2.35, -0.1, -3.38], ["S", -1.41, 3.91, -0.46], ["Ge", -0.99, 3.62, 1.93]], "-2": [["S", -0.5, -1.9, -1.0], ["Se", -1.13, 1.15, 1.57], ["Se", 1.89, 1.01, -1.02], ["Ge", -0.14, -1.93, 1.44], ["Ge", 2.11, 0.71, 1.48], ["Se", 2.45, -1.83, 1.41], ["Ge", 2.93, -2.15, -1.06], ["Ge", -2.85, -2.19, -1.21], ["Ge", -3.6, 0.7, 1.69], ["Se", 0.71, -0.38, -4.0], ["Se", -3.43, -1.81, 1.31], ["Ge", 1.83, 3.52, -1.17], ["Se", -3.93, 1.05, -0.83], ["Ge", -1.2, 3.65, 1.6], ["Ge", 0.17, 0.02, 4.29], ["Se", 1.32, 3.9, 1.34]]}}}, "notes": {"on all the methods": ["Charges from +2 to −2 were calculated, in a supercell of 64 atoms whose images lie 11.8 Å apart. There, at one mean-value k-point, away from Γ, VASP relaxed 146 defect structures with PBEsol, and then, with r²SCAN+rVV10, the best at each charge that the defect held. A relaxation stops, often at its first step in the second functional, once it is predicted to gain under 4 meV more in the first or 8 meV in the second (16 after its first step), and that gain is counted. One that runs out of steps may have up to 50 meV left. The size correction (after Kumagai and Oba) uses a static permittivity of 17 to 22 by axis. Of the structures in PBEsol, 36 began from random distortions on the reported site, at charges of 0, −1 and −2. Where PBEsol left other forms near the best there, the lowest few were relaxed in r²SCAN+rVV10 too. Last, five in PBEsol began from the best structure of a nearby charge. That stage, with its finds carried to nearby charges, lowered the first supercell's own state by 0.06 eV at −1. Since the first supercell's size can decide between close structures, four more of them, at charges of 0 and −1, were relaxed in r²SCAN+rVV10 in a larger one too. No clearly lower state came of that. Each of three sites of Ge had its own search through the charges. The numbers here are for the site Ge2, on which the defect costs least in r²SCAN+rVV10, to within 0.1 eV, in mid-gap. Of the four sites that Ge has, only three were calculated.", "An electron that might trap itself beside it wasn't sought.", "An element's sites are numbered in the order in which the structure lists them.", "Every value leaves out spin–orbit coupling, which in r²SCAN+rVV10 hardly changes the host's gap.", "The host was relaxed with its symmetry kept. On a coarser k-mesh that both codes took, VASP's gap with the supercell's PAW files differs from our DFT code's in HSE06 by −0.006 eV (−0.4%), and in DD-RSH-CAM by +0.026 eV (+1.8%).", "DD-RSH-CAM's share of exact exchange comes from the electronic permittivity in r²SCAN, and wasn't made self-consistent. Fitted to the screening in the random-phase approximation on r²SCAN's bands, its inverse range is 1.24 Å⁻¹.", "The search can still miss a lower structure. In 91 settled defects of a random sample, twelve further random starting structures at each charge that they held lowered the least energy at some Fermi level by over 0.1 eV in 11, in r²SCAN's first supercell. The median of those falls was 0.4 eV (17% of the gap), and the largest 1.9 eV. Counting unstable charges too, 27 of 424 states fell by over 0.1 eV. This record's values include no such further random structures.", "At a charge of −1, the stage with random starts replaced the search's earlier state, for a gain of under 0.5 eV. That earlier state may not have gone on to any larger supercell or hybrid, where it could be the lower. ", "To scale any error here, 0.1 eV is 6.9% of this crystal's gap in HSE06. The tests and other runs of ours that the methods' notes cite mostly used earlier builds of the programs."], "on r²SCAN+rVV10": ["Aligned by the mean electrostatic potential, HSE06's valence-band top lies 0.16 eV below r²SCAN+rVV10's, and its conduction-band bottom 0.19 eV above r²SCAN+rVV10's, whose gap is 1.10 eV with the supercell's settings. Unless it is said below, a deep level stays put while those edges move, so its depth changes by that edge's shift.", "With r²SCAN+rVV10, VASP also relaxed the states that are stable or nearly so in a larger supercell, of 144 atoms whose images lie 15.6 Å apart, and corrected them likewise. That changed their energies by −0.06 eV at 0, −0.06 eV at −1 and −0.06 eV at −2. In that cell they and the perfect crystal were last relaxed with four k-points in place of one, which by itself changed their energies by up to 0.05 eV. The results include those changes, while the structures and the relaxation that follows a capture are the first cell's. Any other charge takes the change of the nearest one that was repeated. Counting from the valence-band top, the first cell alone gave (0/−1) at 0.62 eV; (−1/−2) at 1.17 eV.", "At a charge of 0, with two unpaired electrons and 75% of the atoms' spin on one Ni, it has 1 S at 2.23 Å and 2 Se at 2.38 Å, where Ge had 1 S at 2.44 Å and 2 Se at 2.57 Å, and lies 0.4 Å off the site. At a charge of −1, with one unpaired electron and 84% of the atoms' spin on one Ni, it has 1 S at 2.18 Å and 2 Se at 2.31 to 2.36 Å, where Ge had 1 S at 2.44 Å and 2 Se at 2.57 Å, and lies 1.0 Å off the site. At a charge of −2, it has 1 S at 2.20 Å, 2 Se at 2.25 to 2.37 Å and 2 Ge at 2.41 to 2.67 Å, where Ge had 1 S at 2.44 Å and 2 Se at 2.57 Å, and lies 1.4 Å off the site.", "These energies put the crystal 31 meV per atom above its competing phases of other formulas, so it is taken as level with them, which narrows the chemical potentials' range or fixes them.", "At a charge of 0 the defect can capture an electron from the conduction-band bottom, which frees 0.83 eV. The atoms then move, by 6.7 amu^½ Å in mass-weighted distance, and give 0.23 eV to phonons, so the emission peaks at 0.60 eV. Of that relaxation, 0.05 eV is the correction for the cell's size, mostly for the ions' polarisation beyond it. The motion and its forces are only those within the cell. By the forces that set off that motion, the phonons' mean energy is 21 meV. That makes the band 0.16 eV wide at half its height in the cold, and 0.26 eV at 300 K. The two states' parabolas cross 0.39 eV up, which is the classical barrier to capture without light. Any error in HSE06's gap passes into these energies. Stiff modes rule the phonons' mean energy, and far softer ones the atoms' motion, so that Huang–Rhys factor can't be trusted. This isn't the light of a transition within Ni's own d or f shells, which wasn't calculated. In our tests of an earlier version of this method in GaN, emission peaks were 0.15 to 0.9 eV too low, or 4 to 26% of its gap.", "Where Ni has a partly filled d or f shell, its levels are less sure, since r²SCAN misplaces such a shell. That near the conduction-band bottom, and at so high a charge, (−1/−2) may not lie in the gap at all, given the error of the correction for the cell's size.", "The levels on the other sites are only for information, and are from r²SCAN+rVV10's energies in the first supercell, counted from HSE06's valence-band top. On Ge3 it costs 0.01 eV more in mid-gap, and has (0/−1) at 0.62 eV; (−1/−2) at 1.13 eV. On Ge1 it costs 0.11 eV more in mid-gap, and has (0/−1) at 0.74 eV; (−1/−2) at 1.09 eV.", "With the Fermi level at the valence-band top, the formation energy is 2.41 eV at a charge of +2. By these runs that charge is never stable, and in a larger cell the defect may not keep it.", "The chemical potentials rest on energies at 0 K in r²SCAN+rVV10, by our DFT code, of the elements, the host and any competing phases, each relaxed within its symmetry and searched for lower magnetic states in small cells. Those phases were picked from lists of known and predicted crystals by earlier calculations and learned potentials' estimates, so one may have been missed. Unmeasured cells that seem to be only the host with a little of the guest weren't counted.", "The potentials depend on a compound of which our lists have no measured structure. If it isn't really so stable, the defect would usually cost less.", "Only the nearest neighbours are listed, so longer bonds may be left out."], "on HSE06": ["Our DFT code then relaxed the perfect cell and six of the defect's structures in HSE06, on the same lattice but without dispersion forces. The perfect cell's atoms moved by up to 0.02 Å, which gained 0.02 eV, and the defect's structures were given the same moves beforehand. The valence-band top and the gap of 1.47 eV are HSE06's by our DFT code for the crystal's own cell, whose atoms were relaxed likewise, but on a k-mesh and with its symmetry kept. That widened the gap by 0.01 eV.", "At each structure's end our DFT code searched for a lower electronic state, with the net spin free. The atoms were held in that search, so it can miss a state that is lower only once they have moved. For the states that count it found none more than 0.03 eV lower.", "At a charge of −1 the defect was also relaxed from the structure and spin that it has in DD-RSH-CAM, which gave no clearly lower state that it holds tightly.", "With r²SCAN+rVV10, VASP also relaxed the states that are stable or nearly so in a larger supercell, of 144 atoms whose images lie 15.6 Å apart, and corrected them likewise. That changed their energies by −0.06 eV at 0, −0.06 eV at −1 and −0.06 eV at −2. In that cell they and the perfect crystal were last relaxed with four k-points in place of one, which by itself changed their energies by up to 0.05 eV. HSE06 wasn't run in that cell, and its energies at those charges are given the same changes. Any other charge takes the change of the nearest one that was repeated.", "As the Fermi level rises through the gap, the defect's charge goes from 0 to −1. (0/−1) lies 0.63 eV above the valence-band top and 0.83 eV below the conduction-band bottom. No positive state was found to be stable in the gap.", "Counting from the valence-band top, the study from r²SCAN+rVV10's energies, in HSE06's gap of 1.46 eV on r²SCAN's structure, has (0/−1) at 0.62 eV; (−1/−2) at 1.16 eV.", "At a charge of 0, with two unpaired electrons and 77% of the atoms' spin on one Ni, it has 1 S at 2.26 Å and 2 Se at 2.40 Å, where Ge had 1 S at 2.44 Å and 2 Se at 2.56 Å, and lies 0.4 Å off the site. At a charge of −1, with one unpaired electron and 89% of the atoms' spin on one Ni, it has 1 S at 2.23 Å and 2 Se at 2.35 to 2.40 Å, where Ge had 1 S at 2.44 Å and 2 Se at 2.56 Å, and lies 0.9 Å off the site.", "At a charge of −2 it can rearrange, but the best such structure that was found misses being stable by 0.36 eV where it comes nearest: it has 1 S at 2.22 Å, 2 Se at 2.26 to 2.39 Å and 2 Ge at 2.40 to 2.69 Å, where Ge had 1 S at 2.44 Å and 2 Se at 2.56 Å, and lies 1.4 Å off the site.", "In HSE06 some of the charge is in a band at a charge of +2, so that state is left out.", "The defect's own relaxation in HSE06 gained 0.02 eV at 0, 0.08 eV at −1 and 0.04 eV at −2.", "At a charge of 0 the defect can capture an electron from the conduction-band bottom, which frees 0.83 eV. The atoms then move, by 5.8 amu^½ Å in mass-weighted distance, and give 0.22 eV to phonons, so the emission peaks at 0.61 eV. Of that relaxation, 0.06 eV is the correction for the cell's size, mostly for the ions' polarisation beyond it. The motion and its forces are only those within the cell. By the forces that set off that motion, the phonons' mean energy is 21 meV, and so the Huang–Rhys factor is 11. That makes the band 0.16 eV wide at half its height in the cold, and 0.26 eV at 300 K. The two states' parabolas cross 0.42 eV up, which is the classical barrier to capture without light. Any error in HSE06's gap passes into these energies. Stiff modes rule the phonons' mean energy, so the Huang–Rhys factor is a lower bound. This isn't the light of a transition within Ni's own d or f shells, which wasn't calculated. This hybrid's light, as it's calculated here, wasn't checked against measurement.", "Where Ni has a partly filled d or f shell, its levels are less sure, since its starting structures and spins come from semilocal functionals, and a hybrid too can misplace such a shell.", "The levels on the other sites are only for information, and are from r²SCAN+rVV10's energies in the first supercell, counted from HSE06's valence-band top. On Ge3 it costs 0.01 eV more in mid-gap, and has (0/−1) at 0.62 eV; (−1/−2) at 1.13 eV. On Ge1 it costs 0.11 eV more in mid-gap, and has (0/−1) at 0.74 eV; (−1/−2) at 1.09 eV.", "Only the nearest neighbours are listed, so longer bonds may be left out."], "on DD-RSH-CAM": ["Our DFT code then relaxed the perfect cell and five of the defect's structures in DD-RSH-CAM, on the same lattice but without dispersion forces. The perfect cell's atoms moved by up to 0.02 Å, which gained 0.01 eV, and the defect's structures were given the same moves beforehand. The valence-band top and the gap of 1.41 eV are DD-RSH-CAM's by our DFT code for the crystal's own cell, whose atoms were relaxed likewise, but on a k-mesh and with its symmetry kept. That hardly changed the gap. DD-RSH-CAM's share of exact exchange falls from 100% at short range to 8% at long range, which is the inverse of the crystal's electronic permittivity, and is half way between at 0.4 Å.", "At each structure's end our DFT code searched for a lower electronic state, with the net spin free. The atoms were held in that search, so it can miss a state that is lower only once they have moved. For the states that count it found none more than 0.03 eV lower.", "With r²SCAN+rVV10, VASP also relaxed the states that are stable or nearly so in a larger supercell, of 144 atoms whose images lie 15.6 Å apart, and corrected them likewise. That changed their energies by −0.06 eV at 0, −0.06 eV at −1 and −0.06 eV at −2. In that cell they and the perfect crystal were last relaxed with four k-points in place of one, which by itself changed their energies by up to 0.05 eV. DD-RSH-CAM wasn't run in that cell, and its energies at those charges are given the same changes. Any other charge takes the change of the nearest one that was repeated.", "Its levels in DD-RSH-CAM aren't settled, since not every run finished soundly.", "Counting from the valence-band top, the study from r²SCAN+rVV10's energies, in HSE06's gap of 1.5 eV, has (0/−1) at 0.62 eV; (−1/−2) at 1.16 eV. That puts (0/−1) 0.83 eV and (−1/−2) 0.29 eV below HSE06's conduction-band bottom.", "These further numbers aren't settled. A state at a charge of −2 isn't counted, since our DFT code's search led to an electronic state 0.83 eV lower, for which there is no sound result. If it is counted, then by DD-RSH-CAM's own states, at +2, 0, −1 and −2, the charge is 0 throughout the gap, and the uncounted state at a charge of −2 misses being stable by 1.86 eV."]}, "run_times": ["HSE06 single point, with a search for lower states, in our DFT code, 2 runs (64 atoms): 697 to 877 s each on 8 vCPUs (AMD EPYC, Intel Xeon).", "HSE06 relaxation, with a search for lower states, in our DFT code, 7 runs (64 atoms): 206 to 6,889 s each on 8 vCPUs (AMD EPYC, Intel Xeon).", "HSE06 band edges of the host in our DFT code, 2 runs (16 atoms): 40 to 44 s each on 16 vCPUs (Intel Xeon).", "HSE06 relaxation of the host's own cell in our DFT code (16 atoms): 236 s on 8 vCPUs (Intel Xeon).", "DD-RSH-CAM single point, with a search for lower states, in our DFT code (64 atoms): 449 s on 8 vCPUs (AMD EPYC).", "DD-RSH-CAM relaxation, with a search for lower states, in our DFT code, 6 runs (64 atoms): 338 to 37,700 s each on 8 vCPUs (Intel Xeon).", "DD-RSH-CAM band edges of the host in our DFT code, 2 runs (16 atoms): 51 to 60 s each on 16 vCPUs (Intel Xeon).", "DD-RSH-CAM relaxation of the host's own cell in our DFT code (16 atoms): 495 s on 8 vCPUs (Intel Xeon).", "HSE06 single point of a reference in our DFT code, 2 runs (1 to 2 atoms): 18 to 94 s each on 8 vCPUs (AMD EPYC).", "r²SCAN+rVV10 single point, with a search for lower states, in our DFT code, 4 runs (64 atoms): 57 to 160 s each on 8 vCPUs (AMD EPYC).", "r²SCAN+rVV10 single point of a reference in our DFT code, 2 runs (1 to 2 atoms): 4 to 5 s each on 8 vCPUs (AMD EPYC).", "G₀W₀ of the host in our DFT code (16 atoms): 94 s on 16 vCPUs (Intel Xeon).", "G₀W₀ of a doped supercell in our DFT code (64 atoms): 257 s on 16 vCPUs (Intel Xeon)."]}